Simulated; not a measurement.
{"formula": "RbCuScBr6", "space_group": "P1", "property": "band gap", "method": {"name": "HSE06, without phonons or spin–orbit coupling", "program": "dft", "known_error": "In our tests on 44 magnetic insulators of 3d metals, HSE06 missed the measured gap, mostly an edge of absorption, by 0.7 eV on average, and was usually too wide."}, "notes": ["Whether the gap is direct is judged in the zone of the magnetic cell, which is twice as large as the crystal's primitive cell and folds its bands.", "The remaining notes are on the crystal's structure and ground state.", "r²SCAN+rVV10 can choose the wrong magnetic order, or give one to a crystal that really has none."], "caution": "The crystal's structure or ground state is in some doubt; see the notes after the results.", "values": {"band_gap_eV": 2.02, "gap_type": "indirect", "least_direct_gap_eV": 2.1, "sizes_of_the_largest_moments_within_atomic_spheres_μB": {"Cu": 0.57}}, "structure": {"cell": {"a": 6.59, "b": 6.629, "c": 7.002, "alpha": 94.28, "beta": 98.48, "gamma": 109.31}, "sites": [["Rb", "1a", 0, 0, 0], ["Cu", "1a", 0.8076, 0.3202, 0.4382], ["Sc", "1a", 0.4209, 0.6214, 0.5083], ["Br", "1a", 0.067, 0.5776, 0.2493], ["Br", "1a", 0.1336, 0.2873, 0.6292], ["Br", "1a", 0.4254, 0.8966, 0.7797], ["Br", "1a", 0.4961, 0.3566, 0.2294], ["Br", "1a", 0.6688, 0.9249, 0.3308], ["Br", "1a", 0.7307, 0.5178, 0.7195]], "relaxed_in": "r²SCAN+rVV10", "starting_structure": "a calculated one from the Alexandria database"}, "ground_state": {"method": "r²SCAN+rVV10", "program": "dft", "energy_above_hull_meV_per_atom": 52, "band_gap_eV": 0.86, "magnetic_order": "antiferromagnetic"}, "notes_on_the_results": {"notes": ["The remaining notes are on the crystal's structure and ground state.", "The crystal's relaxation moved far from the starting structure."]}, "run_times": {"this_property": ["HSE06 single point with band energies (18 atoms, 18 k-points, bands at 8 k-points, spin-polarised): 57 s on 32 vCPUs (Intel Xeon)."]}}